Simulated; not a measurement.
{"formula": "Hf5MnSb2", "space_group": "I4/mcm", "property": "relaxed structure and formation energy", "method": {"name": "r²SCAN", "program": "dft", "known_error": "On magnetic metals in our tests, it missed measured formation enthalpies by 0.08 eV per atom and volumes by 2% on average. Its competing phases and elements may have used any of our builds. Put on one zero, their energies agreed within 0.13 meV per atom in nine of ten, but about one magnetic run in fifty ended in another state."}, "notes": ["A learned potential took the relaxation's first steps, and DFT finished it. No distortion of lower symmetry was looked for, except any that an order of spins or orbitals brings, so the crystal may be unstable against one.", "The values with spin–orbit coupling rest on a further run, with no atom moved and the spins started along c. All the others leave it out.", "The hull is built from a list of measured and predicted phases of these elements, in the same method. Most of those were relaxed by a learned potential and then loosely by DFT, which in a few left the potential's cell as it was.", "In our tests the cohesive energies of 22 transition metals missed by 0.4 eV per atom on average, and a compound carries its elements' errors in proportion.", "The states at the Fermi level are averaged over about 0.1 eV.", "A label such as Hf1 counts that element's sites, in the structure's order.", "Our list of phases has no other structure of this formula, so none was compared.", "The relaxed crystal is itself among the listed phases, one from the Materials Project.", "r²SCAN can give a metal moments that are too large, or that the real one lacks, and can choose the wrong order."], "caution": "Some of these results are doubtful; see the notes after them.", "values": {"formation_energy_eV_per_atom": -0.452, "energy_above_hull_meV_per_atom": 5, "cohesive_energy_eV_per_atom": 5.47, "band_gap_eV": 0.0, "states_at_fermi_level_per_eV_per_atom": 0.75, "unenhanced_sommerfeld_coefficient_mJ_per_K2_per_mol_of_atoms": 1.77, "density_g_per_cm3": 11.95, "volume_Å3_per_atom": 20.68, "magnetic_order": "ferromagnetic", "kind_of_order_is_decided_in_this_method": false, "net_moment_μB_per_formula_unit": 1.81, "formation_energy_with_spin_orbit_eV_per_atom": -0.455, "band_gap_with_spin_orbit_eV": 0.0, "states_at_fermi_level_with_spin_orbit_per_eV_per_atom": 0.76, "dimensions_of_bonding": 3, "is_polar": false, "nearest_neighbours_Å": {"Hf–Hf": 2.76, "Hf–Mn": 2.76, "Mn–Mn": 2.76, "Hf–Sb": 2.88}, "neighbours": {"Hf1": "10 Hf (2 at 2.76 and 8 at 3.60 Å) and 4 Sb at 2.88 Å", "Hf2": "2 Mn at 2.76 Å, 4 Sb (1 at 2.92, 1 at 2.97 and 2 at 3.26 Å) and 9 Hf at 3.19 to 3.60 Å", "Mn": "2 Mn at 2.76 Å and 8 Hf at 2.76 Å", "Sb": "10 Hf at 2.88 to 3.26 Å"}, "shortest_distances_of_other_pairs_Å": {"Sb–Sb": 3.85}, "lowest_mixture_of_other_formulas": [{"formula": "Hf10MnSb5", "space_group": "I422", "share_of_atoms": 0.471, "formation_energy_eV_per_atom": -0.518, "structure_is_from": "the Materials Project"}, {"formula": "Hf6MnSb2", "space_group": "P-62m", "share_of_atoms": 0.463, "formation_energy_eV_per_atom": -0.432, "structure_is_by_analogy": true}, {"formula": "HfMn2", "space_group": "P6_3/mmc", "share_of_atoms": 0.066, "formation_energy_eV_per_atom": -0.192, "structure_is_from": "the Materials Project"}], "energy_above_that_mixture_meV_per_atom": 5}, "structure": {"cell": {"a": 10.957, "c": 5.512}, "sites": [["Hf", "4b", 0, 0.5, 0.25], ["Hf", "16k", 0.0733, 0.2054, 0], ["Mn", "4a", 0, 0, 0.25], ["Sb", "8h", 0.1634, 0.6634, 0]], "relaxed_in": "r²SCAN", "before_relaxation": {"source": "a calculated one from the Materials Project", "space_group": "I4/mcm", "cell": {"a": 10.941, "c": 5.51}, "sites": [["Hf", "4b", 0, 0.5, 0.25], ["Hf", "16k", 0.0731, 0.205, 0], ["Mn", "4a", 0, 0, 0.25], ["Sb", "8h", 0.1634, 0.6634, 0]]}}, "notes_on_the_results": {"notes": ["The formation energy is relative to hcp Hf, antiferromagnetic δ-Mn (lower in r²SCAN than its usual form) and rhombohedral Sb.", "The magnetic order is undecided, since the lowest states are too close to rank with confidence."]}, "run_times": {"relaxation_and_ground_state": ["The learned potential PET-OMat, first guess at the structure, which DFT may not use (16 atoms): 14 s on 4 vCPUs (Intel Xeon).", "r²SCAN single point, 14 runs: from 30 s (16 atoms, 96 k-points, spin-polarised, light settings) to 7.7 min (64 atoms, 40 k-points, spin-polarised, light settings) on 4 vCPUs, summing to 28 min.", "r²SCAN single point, 5 runs (32 atoms, spin-polarised, light settings): from 29 s (80 k-points) to 2.2 min (96 k-points) on 16 vCPUs, summing to 5.3 min.", "r²SCAN single point (32 atoms, 80 k-points, spin-polarised, light settings): 5 s on one H100 GPU.", "r²SCAN relaxation, 2 runs (spin-polarised, 6 steps): 5.2 min (32 atoms, 72 k-points) and 8.7 min (16 atoms, 160 k-points) on 4 vCPUs.", "r²SCAN single point with band energies (16 atoms, 320 k-points, bands at 82 k-points, spin-polarised): 4.0 min on 4 vCPUs (Intel Xeon 6975P-C).", "r²SCAN single point with density of states (16 atoms, 81 k-points, 648-point k-mesh for the density of states, spin-polarised): 69 s on 4 vCPUs (AMD EPYC).", "r²SCAN+SOC single point with density of states (16 atoms, 81 k-points, 648-point k-mesh for the density of states): 7 s on one H100 GPU.", "Together these used 4.6 vCPU-hours and 12 s of an H100."]}}